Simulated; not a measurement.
{"formula": "CaPtGeSi2", "space_group": "I4mm", "property": "band gap", "method": {"name": "HSE06, without phonons or spin–orbit coupling", "program": "dft", "known_error": "In our tests HSE06 closed several narrow gaps, of up to 0.3 eV, and an optical one of 0.75 eV. A zero can also be false where the real crystal has a lower symmetry."}, "values": {"band_gap_eV": 0.0, "band_gap_with_spin_orbit_eV": null}, "structure": {"cell": {"a": 4.285, "c": 9.996}, "sites": [["Ca", "2a", 0, 0, 0], ["Pt", "2a", 0, 0, 0.3488], ["Ge", "2a", 0, 0, 0.5962], ["Si", "4b", 0, 0.5, 0.2416]], "relaxed_in": "r²SCAN", "starting_structure": "a calculated one from the Open Quantum Materials Database"}, "ground_state": {"method": "r²SCAN", "program": "dft", "energy_above_hull_meV_per_atom": 56, "band_gap_eV": 0.0, "band_gap_with_spin_orbit_eV": 0.0, "magnetic_order": "none"}, "notes_on_the_results": {"notes": ["HSE06 with spin–orbit coupling wasn't run, since so plain a metal would have no gap with it either."]}, "run_times": {"this_property": ["HSE06 single point with band energies (5 atoms, 243 k-points, bands at 5 k-points): 23 s on 16 vCPUs (AMD EPYC)."]}}